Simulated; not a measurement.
{"material": "amorphous Si₀.₈Mg₀.₂O₁.₈ on SiGe", "family": "amorphous insulators on silicon, germanium and other cubic channels", "design": {"channel": "SiGe", "host": "Si", "guest": "Mg", "share": 0.2, "nitrogen": 0}, "what": "one periodic stack of amorphous Si₀.₈Mg₀.₂O₁.₈ and SiGe(001), with two interfaces", "formula": "Mg10Ge44O106Si84", "method": "A stack is periodic, with two abrupt interfaces on SiGe(001), and has no native oxide, interlayer, hydrogen or fixed charge. The insulator has just enough extra anions to take the electrons of the faces' cut bonds. The channel is an unstrained, ordered cell of eight atoms, and not a random alloy. The insulator was melted and quenched between the faces by the learned potential PET-MAD, with every mass set to 25 u, under restraints that keep the channel whole, its back bonds free of anions, the anions apart and the film unpolarised. Then r²SCAN relaxed it for up to about eight steps at one k-point, with the channel's inner planes held, and lined up the two sides by the potentials at their atoms. The insulator's edges are medians over 6 cells of the glass alone, which PET-MAD quenched and r²SCAN relaxed. They are from PBE0 with 1/ε∞ of exact exchange, in one snapshot of PET-MAD's zero-point and 300 K vibrations. The channel's edges are HSE06's at r²SCAN's lattice, with the valence edge raised as spin–orbit coupling raises r²SCAN's. The code is our DFT code, but for the channel's lattice and spin–orbit shift and the glass's ε∞, which are VASP's.", "check_against_measurements": {"summary": "This method failed its check, against internal photoemission from one group on 12 channels and photoemission from seven groups on silicon. Between channels, a change in the insulator's conduction edge over the channel's valence edge was 0.68 eV off (root mean square), where 0.5 was allowed and predicting no change gives 0.70. A change of insulator was 0.69 eV off for electrons, against 0.64, and 0.87 for holes, against 0.92. Without silica, both were about twice as far off as predicting no change. Against internal photoemission, the conduction edges of insulators other than silica lay 0.5 eV too low on silicon, on average, and 0.5 eV too high on germanium. Barriers for holes were 0.7 eV too high on average, and Al₂O₃'s and HfO₂'s on silicon 0.9 to 2.3 eV too high. Nine of the alloy channels weren't compared, SiGe among them. The channel's gap, which the barrier for electrons subtracts, is unchecked, as are the density, the permittivity and the bonds.", "properties": {}}, "caveats": ["The potential feels no long-range field, and it sets where the ions near the interface end up, and so the interface's dipole. Melting eight pairs again in r²SCAN moved their mean barriers by up to 0.7 eV, and the standard errors leave that out.", "A stack has a gap if r²SCAN gives it over 0.3 eV at its one k-point. The others are averaged in, and the mean is unsound if they are the majority.", "By our own rule, a cell is partly crystallised if its cations' strongest Bragg peak is over half a perfect crystal's. Glassy ones have 0.15 to 0.4 of it, and some lie between.", "The hybrid's gaps of these glasses can miss those of real films by about 2 eV either way. Silica's is 9.9 eV against a measured 8.9 (Afanas'ev and Stesmans, 2000)."], "this_stack": {"electron_barrier_ev": 2.456, "hole_barrier_ev": 5.37, "r2scan_gap_at_one_k_point_ev": 0.398}, "mean_of_all_stacks": {"electron_barrier_ev": 2.839, "hole_barrier_ev": 4.987, "percent_with_a_gap": 90.0}, "partly_crystallised": false, "strongest_bragg_peak_of_the_cations": 0.158, "mean_atom_of_the_channel_faces": {"bonds_to_insulator_anions": 2.0, "bonds_to_insulator_cations": 0.0, "bonds_along_the_face": 0.0, "share_with_under_four_bonds": 0.062}, "largest_force_left_ev_angstrom": 0.112, "quench_ps": 13.8, "structure_from_learned_potential": {"lattice_angstrom": [[11.106, 0.0, 0.0], [0.0, 11.106, 0.0], [0.0, 0.0, 33.534]], "sites_fractional": [["Si", 0.9614, 0.9789, 0.4147], ["Ge", 0.2679, 0.2654, 0.4107], ["Si", 0.0129, 0.5033, 0.4029], ["Ge", 0.2259, 0.7205, 0.4205], ["Si", 0.4864, 0.9572, 0.4201], ["Ge", 0.8074, 0.2963, 0.4079], ["Si", 0.4861, 0.469, 0.4109], ["Ge", 0.7584, 0.7612, 0.4115], ["Si", 0.1321, 0.3724, 0.3666], ["Ge", 0.3952, 0.1145, 0.3775], ["Si", 0.1194, 0.8735, 0.3792], ["Ge", 0.379, 0.6248, 0.3759], ["Si", 0.6302, 0.373, 0.3714], ["Ge", 0.8858, 0.1253, 0.3688], ["Si", 0.6175, 0.8752, 0.3719], ["Ge", 0.8796, 0.629, 0.3689], ["Si", 0.0072, 0.2486, 0.3285], ["Ge", 0.2481, 0.0003, 0.3359], ["Si", 0.0071, 0.7566, 0.3315], ["Ge", 0.2553, 0.5069, 0.3302], ["Si", 0.5064, 0.246, 0.332], ["Ge", 0.7443, 0.0024, 0.3312], ["Si", 0.5004, 0.7476, 0.3319], ["Ge", 0.7465, 0.5037, 0.3303], ["Si", 0.1223, 0.125, 0.2898], ["Ge", 0.3778, 0.375, 0.2898], ["Si", 0.1223, 0.625, 0.2898], ["Ge", 0.3778, 0.875, 0.2898], ["Si", 0.6223, 0.125, 0.2898], ["Ge", 0.8778, 0.375, 0.2898], ["Si", 0.6223, 0.625, 0.2898], ["Ge", 0.8778, 0.875, 0.2898], ["Si", 0.0027, 0.0, 0.2484], ["Ge", 0.2472, 0.25, 0.2484], ["Si", 0.0027, 0.5, 0.2484], ["Ge", 0.2472, 0.75, 0.2484], ["Si", 0.5027, 0.0, 0.2484], ["Ge", 0.7472, 0.25, 0.2484], ["Si", 0.5027, 0.5, 0.2484], ["Ge", 0.7472, 0.75, 0.2484], ["Si", 0.1223, 0.375, 0.207], ["Ge", 0.3778, 0.125, 0.207], ["Si", 0.1223, 0.875, 0.207], ["Ge", 0.3778, 0.625, 0.207], ["Si", 0.6223, 0.375, 0.207], ["Ge", 0.8778, 0.125, 0.207], ["Si", 0.6223, 0.875, 0.207], ["Ge", 0.8778, 0.625, 0.207], ["Si", 0.0027, 0.25, 0.1656], ["Ge", 0.2472, 0.0, 0.1656], ["Si", 0.0027, 0.75, 0.1656], ["Ge", 0.2472, 0.5, 0.1656], ["Si", 0.5027, 0.25, 0.1656], ["Ge", 0.7472, 0.0, 0.1656], ["Si", 0.5027, 0.75, 0.1656], ["Ge", 0.7472, 0.5, 0.1656], ["Si", 0.1223, 0.125, 0.1242], ["Ge", 0.3778, 0.375, 0.1242], ["Si", 0.1223, 0.625, 0.1242], ["Ge", 0.3778, 0.875, 0.1242], ["Si", 0.6223, 0.125, 0.1242], ["Ge", 0.8778, 0.375, 0.1242], ["Si", 0.6223, 0.625, 0.1242], ["Ge", 0.8778, 0.875, 0.1242], ["Si", 0.0061, 0.0024, 0.0837], ["Ge", 0.2495, 0.2489, 0.0796], ["Si", 0.9923, 0.5086, 0.0822], ["Ge", 0.2571, 0.7414, 0.0826], ["Si", 0.5004, 0.0028, 0.0834], ["Ge", 0.7524, 0.2454, 0.0818], ["Si", 0.5117, 0.4912, 0.0827], ["Ge", 0.7485, 0.7449, 0.081], ["Si", 0.1108, 0.3795, 0.0439], ["Ge", 0.3923, 0.1264, 0.0362], ["Si", 0.1263, 0.8744, 0.0462], ["Ge", 0.3936, 0.614, 0.04], ["Si", 0.6062, 0.3472, 0.0421], ["Ge", 0.8955, 0.1279, 0.0396], ["Si", 0.6176, 0.8741, 0.0442], ["Ge", 0.8646, 0.6212, 0.033], ["Si", 0.9788, 0.2889, 0.9977], ["Ge", 0.2703, 0.9684, 0.0009], ["Si", 0.0277, 0.7436, 0.0039], ["Ge", 0.2255, 0.5171, 0.004], ["Si", 0.5304, 0.1521, 0.9799], ["Ge", 0.7491, 0.0012, 0.0067], ["Si", 0.49, 0.7646, 0.0003], ["Ge", 0.7301, 0.4498, 0.9927], ["Si", 0.7382, 0.0902, 0.7394], ["O", 0.2621, 0.989, 0.5722], ["Si", 0.6451, 0.8375, 0.7703], ["O", 0.3989, 0.3165, 0.5347], ["O", 0.8884, 0.802, 0.8986], ["Mg", 0.1824, 0.0179, 0.8844], ["O", 0.0888, 0.4165, 0.893], ["O", 0.4716, 0.9129, 0.5956], ["Mg", 0.3839, 0.5238, 0.8639], ["Si", 0.5294, 0.1907, 0.7777], ["O", 0.6345, 0.5672, 0.5205], ["Si", 0.0721, 0.2779, 0.9118], ["O", 0.4703, 0.3844, 0.6446], ["Si", 0.7202, 0.5123, 0.8143], ["Si", 0.1433, 0.3819, 0.7249], ["O", 0.7799, 0.6667, 0.7061], ["O", 0.7919, 0.2311, 0.4552], ["O", 0.1116, 0.1611, 0.5671], ["Mg", 0.2149, 0.7337, 0.8447], ["O", 0.5575, 0.8196, 0.8084], ["O", 0.6805, 0.8264, 0.66], ["O", 0.5383, 0.677, 0.8774], ["O", 0.1674, 0.3434, 0.5169], ["O", 0.6429, 0.1972, 0.7476], ["O", 0.7808, 0.0521, 0.4987], ["Si", 0.2885, 0.686, 0.6443], ["Si", 0.9939, 0.2012, 0.768], ["O", 0.2925, 0.4021, 0.8337], ["O", 0.4718, 0.6961, 0.4847], ["Si", 0.7458, 0.9571, 0.6565], ["O", 0.9401, 0.2384, 0.8961], ["O", 0.5187, 0.1514, 0.5831], ["O", 0.4969, 0.0356, 0.9522], ["O", 0.021, 0.7824, 0.6235], ["O", 0.3408, 0.7769, 0.5422], ["O", 0.222, 0.4767, 0.9525], ["O", 0.2583, 0.9954, 0.9468], ["O", 0.807, 0.5004, 0.5641], ["Mg", 0.865, 0.7451, 0.8365], ["O", 0.8674, 0.1439, 0.7515], ["Mg", 0.1694, 0.1851, 0.6787], ["O", 0.2478, 0.4228, 0.584], ["O", 0.3187, 0.9184, 0.7314], ["O", 0.2618, 0.1294, 0.7223], ["O", 0.6636, 0.8572, 0.9011], ["O", 0.6569, 0.262, 0.8935], ["O", 0.5788, 0.605, 0.6728], ["Si", 0.5179, 0.5213, 0.6385], ["Si", 0.5132, 0.6925, 0.8285], ["Si", 0.2249, 0.8165, 0.7165], ["O", 0.9557, 0.6742, 0.7565], ["O", 0.3067, 0.7279, 0.6891], ["O", 0.1905, 0.9344, 0.8225], ["Si", 0.3823, 0.0508, 0.7177], ["O", 0.5852, 0.5756, 0.8114], ["Si", 0.5751, 0.0085, 0.5841], ["O", 0.067, 0.0729, 0.7791], ["Si", 0.0306, 0.9022, 0.651], ["Si", 0.0612, 0.2735, 0.5416], ["O", 0.0929, 0.5163, 0.7316], ["O", 0.5021, 0.2706, 0.9544], ["Si", 0.0889, 0.6253, 0.7647], ["O", 0.3875, 0.589, 0.6311], ["O", 0.1058, 0.5952, 0.4237], ["O", 0.6271, 0.3494, 0.5551], ["O", 0.4579, 0.0715, 0.6786], ["Si", 0.0267, 0.7728, 0.917], ["O", 0.0127, 0.0523, 0.8557], ["O", 0.1329, 0.646, 0.9964], ["O", 0.8623, 0.8774, 0.4261], ["O", 0.4515, 0.0737, 0.7613], ["O", 0.6728, 0.132, 0.9867], ["Si", 0.571, 0.3517, 0.9205], ["O", 0.3741, 0.8726, 0.424], ["O", 0.8292, 0.0297, 0.9045], ["Si", 0.8939, 0.12, 0.8739], ["O", 0.2396, 0.721, 0.473], ["Mg", 0.3396, 0.2402, 0.8718], ["O", 0.0366, 0.6271, 0.9195], ["O", 0.4566, 0.3171, 0.7748], ["O", 0.8114, 0.5847, 0.8414], ["O", 0.3201, 0.5398, 0.5181], ["O", 0.0991, 0.0204, 0.6317], ["O", 0.0187, 0.822, 0.9624], ["O", 0.5519, 0.7242, 0.9575], ["Si", 0.3396, 0.6805, 0.5052], ["O", 0.3728, 0.6719, 0.8245], ["O", 0.7873, 0.8985, 0.9671], ["O", 0.9156, 0.4102, 0.4235], ["O", 0.9784, 0.0653, 0.4539], ["O", 0.5735, 0.9948, 0.4582], ["O", 0.0314, 0.6022, 0.57], ["O", 0.2431, 0.6005, 0.8858], ["Si", 0.5957, 0.6238, 0.4783], ["Si", 0.2832, 0.4109, 0.5393], ["Si", 0.6643, 0.4896, 0.5596], ["O", 0.9901, 0.3601, 0.5725], ["Si", 0.6346, 0.0482, 0.4986], ["O", 0.9416, 0.5363, 0.6299], ["O", 0.5966, 0.5409, 0.5986], ["O", 0.7271, 0.0509, 0.6927], ["Si", 0.3227, 0.32, 0.7951], ["O", 0.6554, 0.4498, 0.944], ["O", 0.3713, 0.8444, 0.9916], ["Si", 0.3902, 0.9916, 0.923], ["O", 0.1774, 0.7376, 0.7531], ["O", 0.5851, 0.783, 0.7294], ["Si", 0.6516, 0.7185, 0.6913], ["O", 0.7012, 0.3718, 0.8247], ["O", 0.2372, 0.3687, 0.7605], ["O", 0.4244, 0.8566, 0.9078], ["O", 0.5673, 0.5117, 0.4484], ["O", 0.8666, 0.3675, 0.9811], ["Mg", 0.4449, 0.2023, 0.6406], ["O", 0.3653, 0.0684, 0.8841], ["O", 0.269, 0.1734, 0.6277], ["O", 0.8919, 0.9427, 0.6556], ["O", 0.0513, 0.2618, 0.7258], ["O", 0.6871, 0.0109, 0.6151], ["O", 0.1112, 0.5946, 0.8107], ["Si", 0.0491, 0.9702, 0.8158], ["O", 0.5694, 0.1774, 0.506], ["Si", 0.5452, 0.7779, 0.9125], ["O", 0.4625, 0.3899, 0.891], ["O", 0.0098, 0.3008, 0.8013], ["O", 0.5713, 0.1744, 0.8238], ["O", 0.2773, 0.8003, 0.6161], ["Si", 0.881, 0.1435, 0.4805], ["O", 0.1102, 0.8705, 0.6907], ["Si", 0.1901, 0.0875, 0.5989], ["O", 0.9569, 0.8657, 0.8111], ["Si", 0.6815, 0.2449, 0.8464], ["O", 0.0673, 0.2623, 0.96], ["Si", 0.5244, 0.2524, 0.5445], ["Mg", 0.1039, 0.4243, 0.8304], ["O", 0.1253, 0.8341, 0.8892], ["O", 0.7699, 0.5157, 0.7674], ["O", 0.1777, 0.201, 0.8932], ["Mg", 0.2808, 0.4299, 0.6374], ["O", 0.6074, 0.9711, 0.5388], ["O", 0.3794, 0.3775, 0.4234], ["Si", 0.0414, 0.6401, 0.6176], ["Si", 0.7913, 0.8982, 0.9196], ["Mg", 0.258, 0.051, 0.7827], ["O", 0.7981, 0.1579, 0.8402], ["O", 0.6972, 0.9716, 0.7648], ["Si", 0.1514, 0.5367, 0.9151], ["O", 0.7586, 0.7498, 0.7803], ["O", 0.1972, 0.3615, 0.681], ["O", 0.2996, 0.1889, 0.8134], ["O", 0.1669, 0.605, 0.64], ["Si", 0.8178, 0.6436, 0.7518], ["Si", 0.9385, 0.4909, 0.5825], ["O", 0.9611, 0.2194, 0.5113], ["O", 0.6983, 0.7076, 0.4578], ["Si", 0.3411, 0.8685, 0.5793]]}, "structure_after_r2scan": {"lattice_angstrom": [[11.106, 0.0, 0.0], [0.0, 11.106, 0.0], [0.0, 0.0, 33.534]], "sites_fractional": [["Si", 0.9587, 0.978, 0.4149], ["Ge", 0.2841, 0.2766, 0.4007], ["Si", 0.008, 0.5016, 0.4054], ["Ge", 0.2147, 0.7143, 0.4214], ["Si", 0.4906, 0.9574, 0.4208], ["Ge", 0.8045, 0.2954, 0.4081], ["Si", 0.4863, 0.4713, 0.4124], ["Ge", 0.7582, 0.7617, 0.4124], ["Si", 0.1258, 0.3746, 0.3665], ["Ge", 0.3978, 0.1096, 0.3768], ["Si", 0.1169, 0.8715, 0.3805], ["Ge", 0.3766, 0.6263, 0.3782], ["Si", 0.6293, 0.3749, 0.3725], ["Ge", 0.8836, 0.1255, 0.3693], ["Si", 0.6178, 0.872, 0.3728], ["Ge", 0.8781, 0.6284, 0.3702], ["Si", 0.0055, 0.2468, 0.3283], ["Ge", 0.246, 0.9976, 0.3357], ["Si", 0.005, 0.7559, 0.3319], ["Ge", 0.2564, 0.5075, 0.3305], ["Si", 0.5063, 0.2486, 0.332], ["Ge", 0.7429, 0.0005, 0.3313], ["Si", 0.4986, 0.7468, 0.3322], ["Ge", 0.7464, 0.5034, 0.3303], ["Si", 0.1223, 0.125, 0.2898], ["Ge", 0.3778, 0.375, 0.2898], ["Si", 0.1223, 0.625, 0.2898], ["Ge", 0.3778, 0.875, 0.2898], ["Si", 0.6223, 0.125, 0.2898], ["Ge", 0.8778, 0.375, 0.2898], ["Si", 0.6223, 0.625, 0.2898], ["Ge", 0.8778, 0.875, 0.2898], ["Si", 0.0027, 0.0, 0.2484], ["Ge", 0.2472, 0.25, 0.2484], ["Si", 0.0027, 0.5, 0.2484], ["Ge", 0.2472, 0.75, 0.2484], ["Si", 0.5027, 0.0, 0.2484], ["Ge", 0.7472, 0.25, 0.2484], ["Si", 0.5027, 0.5, 0.2484], ["Ge", 0.7472, 0.75, 0.2484], ["Si", 0.1223, 0.375, 0.207], ["Ge", 0.3778, 0.125, 0.207], ["Si", 0.1223, 0.875, 0.207], ["Ge", 0.3778, 0.625, 0.207], ["Si", 0.6223, 0.375, 0.207], ["Ge", 0.8778, 0.125, 0.207], ["Si", 0.6223, 0.875, 0.207], ["Ge", 0.8778, 0.625, 0.207], ["Si", 0.0027, 0.25, 0.1656], ["Ge", 0.2472, 0.0, 0.1656], ["Si", 0.0027, 0.75, 0.1656], ["Ge", 0.2472, 0.5, 0.1656], ["Si", 0.5027, 0.25, 0.1656], ["Ge", 0.7472, 0.0, 0.1656], ["Si", 0.5027, 0.75, 0.1656], ["Ge", 0.7472, 0.5, 0.1656], ["Si", 0.1223, 0.125, 0.1242], ["Ge", 0.3778, 0.375, 0.1242], ["Si", 0.1223, 0.625, 0.1242], ["Ge", 0.3778, 0.875, 0.1242], ["Si", 0.6223, 0.125, 0.1242], ["Ge", 0.8778, 0.375, 0.1242], ["Si", 0.6223, 0.625, 0.1242], ["Ge", 0.8778, 0.875, 0.1242], ["Si", 0.0027, 0.0047, 0.0843], ["Ge", 0.2478, 0.2504, 0.0803], ["Si", 0.9896, 0.5104, 0.0821], ["Ge", 0.2541, 0.7432, 0.0829], ["Si", 0.4976, 0.0037, 0.0835], ["Ge", 0.7491, 0.2486, 0.0821], ["Si", 0.5097, 0.4927, 0.0832], ["Ge", 0.7472, 0.7457, 0.0815], ["Si", 0.1076, 0.3788, 0.0443], ["Ge", 0.384, 0.1261, 0.037], ["Si", 0.1186, 0.8737, 0.0472], ["Ge", 0.3875, 0.6123, 0.0402], ["Si", 0.5948, 0.3429, 0.0429], ["Ge", 0.8893, 0.1269, 0.0398], ["Si", 0.6128, 0.8714, 0.0448], ["Ge", 0.8577, 0.6206, 0.0326], ["Si", 0.9718, 0.2884, 0.9995], ["Ge", 0.2616, 0.9677, 0.0032], ["Si", 0.0199, 0.7428, 0.0057], ["Ge", 0.2173, 0.5184, 0.0045], ["Si", 0.5176, 0.1524, 0.9816], ["Ge", 0.7388, 0.0029, 0.008], ["Si", 0.4809, 0.7651, 0.0016], ["Ge", 0.7212, 0.4475, 0.9957], ["Si", 0.7248, 0.0968, 0.7394], ["O", 0.2566, 0.9977, 0.5709], ["Si", 0.6318, 0.8461, 0.771], ["O", 0.3943, 0.32, 0.5317], ["O", 0.8762, 0.8075, 0.8997], ["Mg", 0.1697, 0.02, 0.8842], ["O", 0.0726, 0.4182, 0.8935], ["O", 0.4648, 0.9219, 0.5956], ["Mg", 0.3715, 0.5296, 0.8656], ["Si", 0.5145, 0.1967, 0.7771], ["O", 0.6196, 0.5805, 0.5234], ["Si", 0.0566, 0.2796, 0.9123], ["O", 0.4576, 0.3951, 0.6457], ["Si", 0.7052, 0.5229, 0.8154], ["Si", 0.1318, 0.3907, 0.725], ["O", 0.762, 0.6716, 0.7068], ["O", 0.7852, 0.2259, 0.455], ["O", 0.1063, 0.1699, 0.5659], ["Mg", 0.1978, 0.7366, 0.8447], ["O", 0.5452, 0.827, 0.8095], ["O", 0.6672, 0.8331, 0.6604], ["O", 0.5188, 0.6784, 0.8775], ["O", 0.1633, 0.3522, 0.5156], ["O", 0.6286, 0.2033, 0.7474], ["O", 0.7829, 0.0552, 0.5016], ["Si", 0.281, 0.6939, 0.6416], ["Si", 0.9794, 0.21, 0.7676], ["O", 0.2822, 0.4067, 0.8347], ["O", 0.4659, 0.7031, 0.4841], ["Si", 0.7354, 0.9621, 0.6563], ["O", 0.9236, 0.2381, 0.8983], ["O", 0.5111, 0.1593, 0.5823], ["O", 0.4856, 0.0359, 0.9532], ["O", 0.0118, 0.7866, 0.6212], ["O", 0.3359, 0.782, 0.5427], ["O", 0.2093, 0.4809, 0.9523], ["O", 0.247, 0.9967, 0.9491], ["O", 0.8006, 0.5044, 0.5615], ["Mg", 0.8478, 0.7558, 0.8387], ["O", 0.8529, 0.1536, 0.7511], ["Mg", 0.1602, 0.1943, 0.6788], ["O", 0.2486, 0.4182, 0.5835], ["O", 0.3103, 0.9219, 0.7277], ["O", 0.2466, 0.1334, 0.7233], ["O", 0.6498, 0.8536, 0.9014], ["O", 0.6415, 0.2658, 0.8937], ["O", 0.5588, 0.6152, 0.6746], ["Si", 0.5089, 0.53, 0.6386], ["Si", 0.4968, 0.6993, 0.8283], ["Si", 0.2141, 0.821, 0.7139], ["O", 0.9434, 0.6848, 0.7542], ["O", 0.2921, 0.726, 0.6877], ["O", 0.1745, 0.9434, 0.8228], ["Si", 0.3692, 0.0578, 0.7171], ["O", 0.5698, 0.5843, 0.8106], ["Si", 0.5682, 0.0169, 0.5834], ["O", 0.0504, 0.0806, 0.7792], ["Si", 0.0199, 0.9068, 0.6484], ["Si", 0.0574, 0.2806, 0.5393], ["O", 0.0823, 0.5256, 0.7305], ["O", 0.4893, 0.2699, 0.9552], ["Si", 0.0759, 0.6355, 0.7632], ["O", 0.3818, 0.6001, 0.6275], ["O", 0.1023, 0.5884, 0.4282], ["O", 0.6161, 0.3587, 0.5567], ["O", 0.4461, 0.0864, 0.6789], ["Si", 0.0131, 0.7756, 0.9185], ["O", 0.9949, 0.0574, 0.8555], ["O", 0.1288, 0.6499, 0.9976], ["O", 0.8601, 0.8781, 0.4285], ["O", 0.4365, 0.079, 0.7613], ["O", 0.6603, 0.1326, 0.9889], ["Si", 0.5586, 0.3543, 0.9224], ["O", 0.3733, 0.8827, 0.4279], ["O", 0.8046, 0.0323, 0.9013], ["Si", 0.8757, 0.1254, 0.8733], ["O", 0.2317, 0.7263, 0.4742], ["Mg", 0.3253, 0.2431, 0.8728], ["O", 0.0218, 0.6295, 0.9208], ["O", 0.4402, 0.3222, 0.7737], ["O", 0.7903, 0.5971, 0.8441], ["O", 0.3173, 0.5473, 0.5196], ["O", 0.0852, 0.0232, 0.628], ["O", 0.0066, 0.8217, 0.9642], ["O", 0.5387, 0.7244, 0.9581], ["Si", 0.3351, 0.6872, 0.5049], ["O", 0.3565, 0.6798, 0.8245], ["O", 0.7761, 0.9062, 0.9666], ["O", 0.9132, 0.407, 0.4264], ["O", 0.9771, 0.0649, 0.4544], ["O", 0.5785, 0.9989, 0.4585], ["O", 0.025, 0.6084, 0.5665], ["O", 0.2245, 0.6018, 0.8848], ["Si", 0.5896, 0.6292, 0.479], ["Si", 0.2805, 0.4155, 0.5381], ["Si", 0.6568, 0.4978, 0.5602], ["O", 0.9863, 0.3667, 0.5707], ["Si", 0.6369, 0.0535, 0.4987], ["O", 0.9362, 0.5418, 0.6266], ["O", 0.6011, 0.5463, 0.6019], ["O", 0.7174, 0.0534, 0.6933], ["Si", 0.3089, 0.3257, 0.7956], ["O", 0.6452, 0.4479, 0.9468], ["O", 0.363, 0.8451, 0.9935], ["Si", 0.3771, 0.9938, 0.9245], ["O", 0.1653, 0.7474, 0.7517], ["O", 0.5715, 0.7934, 0.7301], ["Si", 0.6356, 0.7271, 0.6919], ["O", 0.6838, 0.3832, 0.8261], ["O", 0.2179, 0.3773, 0.7628], ["O", 0.41, 0.8584, 0.9091], ["O", 0.5616, 0.5114, 0.4517], ["O", 0.8566, 0.3636, 0.984], ["Mg", 0.4329, 0.2127, 0.639], ["O", 0.3503, 0.0708, 0.8857], ["O", 0.2566, 0.1757, 0.6284], ["O", 0.8811, 0.9446, 0.6553], ["O", 0.0394, 0.271, 0.7258], ["O", 0.6776, 0.0195, 0.6156], ["O", 0.0964, 0.6023, 0.8093], ["Si", 0.033, 0.9774, 0.8156], ["O", 0.5728, 0.1836, 0.5062], ["Si", 0.5298, 0.778, 0.913], ["O", 0.4498, 0.3969, 0.8936], ["O", 0.9946, 0.3079, 0.8015], ["O", 0.5557, 0.184, 0.8234], ["O", 0.2707, 0.8137, 0.6162], ["Si", 0.8794, 0.1439, 0.4799], ["O", 0.1002, 0.8763, 0.6882], ["Si", 0.1808, 0.0933, 0.5975], ["O", 0.9432, 0.8703, 0.8112], ["Si", 0.6654, 0.2541, 0.8465], ["O", 0.0567, 0.2649, 0.9605], ["Si", 0.5198, 0.2589, 0.543], ["Mg", 0.0927, 0.4314, 0.8296], ["O", 0.1112, 0.837, 0.8902], ["O", 0.7628, 0.5252, 0.7697], ["O", 0.1616, 0.2026, 0.8932], ["Mg", 0.2707, 0.4404, 0.6368], ["O", 0.6037, 0.9778, 0.5389], ["O", 0.3784, 0.379, 0.4266], ["Si", 0.0345, 0.6459, 0.6139], ["Si", 0.7755, 0.9021, 0.9194], ["Mg", 0.2416, 0.0589, 0.7824], ["O", 0.7838, 0.1701, 0.8393], ["O", 0.6837, 0.981, 0.7665], ["Si", 0.1357, 0.5385, 0.9154], ["O", 0.7461, 0.7587, 0.7806], ["O", 0.1912, 0.3699, 0.6819], ["O", 0.2855, 0.1944, 0.8138], ["O", 0.1609, 0.6107, 0.6358], ["Si", 0.8052, 0.6527, 0.7521], ["Si", 0.9325, 0.4968, 0.5791], ["O", 0.9585, 0.2261, 0.5093], ["O", 0.6959, 0.7079, 0.4591], ["Si", 0.3352, 0.8775, 0.5783]]}, "definitions": "The barrier for holes is the channel's valence edge less the insulator's, and that for electrons is the insulator's conduction edge less the channel's. By our own rule, the glass's valence edge passes over one filled level for every 20 anions, which in oxides usually puts it 0.2 to 0.7 eV under the highest, and with nitrogen can put it further. Its conduction edge passes over up to as many empty levels that are spread over fewer than ten atoms.", "run_times": ["r²SCAN and HSE06 on the channel's crystal in our DFT code (8 atoms): 40 s on 16 vCPUs (AMD EPYC).", "melt, quench and vibrations of the glass with PET-MAD, 6 runs (112 atoms): 4,597 to 8,632 s each on 4 vCPUs (AMD EPYC).", "r²SCAN relaxation of the glass in our DFT code, 6 runs (112 atoms): 106 to 1,488 s each on 16 vCPUs (AMD EPYC, Intel Xeon).", "levels of the glass in our DFT code, once with HSE06 and twice with dielectric-dependent PBE0, 6 runs (112 atoms): 199 to 477 s each on 16 vCPUs (AMD EPYC, Intel Xeon).", "melt and quench of the insulator on the channel with PET-MAD, 10 runs (244 atoms): 1,240 to 1,732 s each on 16 vCPUs (AMD EPYC).", "r²SCAN relaxation of the stack in our DFT code, 10 runs (244 atoms): 248 to 652 s each on 16 vCPUs (AMD EPYC, Intel Xeon)."]}